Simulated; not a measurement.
{"formula": "AuCrS4", "space_group": "P2/m", "property": "lattice thermal conductivity", "of": {"temperature_K": 600}, "method": {"name": "the phonons' Boltzmann equation with three-phonon, four-phonon and isotope scattering but none by spins, and wave-like tunnelling between branches, on forces from r²SCAN", "program": "The DFT code, phono3py 4.13 and FourPhonon 1.3, with our own scripts for the force constants", "known_error": "In our test of r²SCAN near 300 K on 44 crystals that are bonded in three dimensions, it lay typically 13% above single crystals' measured values and 50% above polycrystals', and one in ten was off by a factor of 2. None of those was a metal or a magnet, or held hydrogen."}, "notes": ["The conductivity is a mean over directions, for the perfect lattice as it is at 0 K, whether or not that survives to this temperature.", "The forces are those of the antiferromagnetic state that was calculated, at 0 K. Heat that the spins carry is left out, and so is their scattering of phonons. That scattering would lower the lattice's part, above all where the spins are disordered. In our test at 300 K, MnF₂, MnO and MnTe, and NiO and Fe₂O₃ with a U, came out at 0.7 to 1.4 times their measured conductivities, but Cr₂O₃ at 3.4 times.", "The strongest bonds set the cubic forces' share, which says little of a loosely held atom.", "The carriers' medians are weighted by the heat that each mode carries, and that of the free path needn't be the product of the other two. These medians follow whichever modes still carry the heat, so more scattering can raise them.", "The carriers' speed along a direction is only its part that way, and the figures that name no direction are of the mean.", "Branches are counted from the lowest at each wavevector.", "The phonons' mesh has 1,989 wavevectors, and a listed mode's share of the heat is that of all its equivalent wavevectors together. The modes nearest Γ also stand for the longer waves that the mesh misses, so their shares, and those of the lowest frequencies, depend on the mesh.", "Tunnelling between branches is in the conductivity, and is left out of the shares of the heat and of the medians.", "The grains' walls are taken to scatter every phonon. The values by axis within one grain include tunnelling.", "The crystal is taken as perfectly ordered, and any mixing of its elements on one kind of site, as in a solid solution, would usually lower the conductivity, and greatly if their masses differ widely.", "An element's sites are numbered in the order in which the structure lists them.", "The heat capacity and the diffusivity too are the vibrations' alone.", "Wavevectors q are in the reciprocal axes of the conventional cell.", "The values leave out spin–orbit coupling.", "The remaining notes are on the crystal's structure and ground state.", "r²SCAN can choose the wrong magnetic order, or give one to a crystal that really has none."], "caution": "Some of these results are doubtful; see the notes after them.", "structure": {"cell": {"a": 4.74, "b": 3.534, "c": 6.994, "beta": 91.5}, "sites": [["Au", "1a", 0, 0, 0], ["Cr", "1f", 0, 0.5, 0.5], ["S", "2m", 0.3203, 0, 0.4095], ["S", "2n", 0.1964, 0.5, 0.8207]], "relaxed_in": "r²SCAN", "starting_structure": "a guess, made by putting other elements into another crystal's structure, and relaxing or resizing it with learned potentials"}, "values": {"conductivity_W_per_m_K": 11, "conductivity_by_axis_W_per_m_K": {"a": 4.8, "b": 21, "c": 5.9}, "isotopically_pure_conductivity_W_per_m_K": 11, "conductivity_in_100_nm_grains_W_per_m_K": 7.2, "conductivity_by_axis_within_one_100_nm_grain_W_per_m_K": {"a": 3.2, "b": 15, "c": 3.9}, "frequency_below_which_heat_is_carried_in_100_nm_grains_cm-1": {"50%": 87, "90%": 167}, "percent_of_heat_by_the_lowest_three_branches_in_100_nm_grains": 67, "lattice_thermal_diffusivity_mm2_per_s": 5.1, "isochoric_heat_capacity_MJ_per_m3_K": 2.05, "heat_carriers": {"median_free_path_nm": 36, "median_speed_km_per_s": 2.4, "median_lifetime_ps": 16, "percent_of_heat_capacity_that_carries_half_the_heat": 3.8}, "heat_carriers_along_the_best_direction": {"median_speed_km_per_s": 2.3, "median_lifetime_ps": 15, "percent_of_heat_capacity_that_carries_half_the_heat": 3.0}, "heat_carriers_along_the_worst_direction": {"median_speed_km_per_s": 1.5, "median_lifetime_ps": 12, "percent_of_heat_capacity_that_carries_half_the_heat": 1.5}, "frequency_below_which_heat_is_carried_cm-1": {"50%": 74, "90%": 150}, "percent_of_heat_by_frequency_cm-1": {"0 to 20": 4, "20 to 40": 16, "40 to 60": 15, "60 to 80": 17, "80 to 100": 14, "100 to 120": 12, "120 to 140": 8, "140 to 160": 5, "160 to 180": 2, "180 to 200": 1, "over 200": 5}, "percent_of_heat_by_branch": {"1": 15, "2": 27, "3": 33, "4": 7, "5": 6, "6": 5, "7 to 18": 7}, "modes_that_carry_the_most_heat": [{"branch": 3, "at": "q = (0, 1/17, 0)", "equivalent_wavevectors": 2, "frequency_cm-1": 30, "speed_km_per_s": 5.3, "lifetime_ps": 85, "percent_of_heat": 1.6}, {"branch": 3, "at": "q = (0, 1/17, 1/9)", "equivalent_wavevectors": 4, "frequency_cm-1": 37, "speed_km_per_s": 4.8, "lifetime_ps": 44, "percent_of_heat": 1.2}, {"branch": 3, "at": "q = (1/13, 0, 0)", "equivalent_wavevectors": 2, "frequency_cm-1": 22, "speed_km_per_s": 3.7, "lifetime_ps": 120, "percent_of_heat": 1.0}, {"branch": 3, "at": "q = (0, 0, 1/9)", "equivalent_wavevectors": 2, "frequency_cm-1": 22, "speed_km_per_s": 4.1, "lifetime_ps": 91, "percent_of_heat": 1.0}, {"branch": 1, "at": "q = (1/13, 1/17, 0)", "equivalent_wavevectors": 4, "frequency_cm-1": 19, "speed_km_per_s": 2.7, "lifetime_ps": 120, "percent_of_heat": 0.9}, {"branch": 2, "at": "q = (0, 1/17, 1/9)", "equivalent_wavevectors": 4, "frequency_cm-1": 21, "speed_km_per_s": 2.8, "lifetime_ps": 88, "percent_of_heat": 0.8}, {"branch": 2, "at": "q = (0, 0, 1/9)", "equivalent_wavevectors": 2, "frequency_cm-1": 15, "speed_km_per_s": 2.9, "lifetime_ps": 140, "percent_of_heat": 0.7}, {"branch": 2, "at": "q = (1/13, 1/17, 0)", "equivalent_wavevectors": 4, "frequency_cm-1": 22, "speed_km_per_s": 2.7, "lifetime_ps": 75, "percent_of_heat": 0.6}], "heat_capacity_weighted_anharmonic_linewidth_percent_of_frequency": 1.7, "cubic_forces_at_classical_thermal_displacements_percent_of_harmonic": 23, "four_phonon_percent_of_heat_carrying_phonons_scattering": 9, "tunnelling_percent_of_conductivity": 1}, "ground_state": {"method": "r²SCAN", "program": "dft", "energy_above_hull_meV_per_atom": 53, "magnetic_order": "antiferromagnetic"}, "notes_on_the_results": {"notes": ["The force constants were fitted to the forces in 118 randomly displaced supercells, without the long-range forces of Born charges, which couldn't be calculated.", "The conductivity would be 11% higher without four-phonon scattering, and 4% lower in the relaxation-time approximation.", "Our own correction for the longest sound waves, which phono3py's mesh samples poorly, gives 6% of the conductivity.", "By the fitted force constants, the lowest optical mode at Γ is 90 cm⁻¹, moving the atoms mostly along a, with 36% of its kinetic energy on Au, 34% on S (32% on S1) and 30% on Cr; and the lowest mode of the waves that double the cell, at q = (1/2, 0, 1/2), is 35 cm⁻¹, moving the atoms mostly along a, with 75% of its kinetic energy on Au and 25% on S (18% on S2). Under 40 cm⁻¹ the fit can be off by tens of cm⁻¹, and can hide a weak instability. A mode can be low because its atoms are heavy, so these shares needn't show which atom is held most loosely.", "A separate calculation of its harmonic spectrum, by frozen waves, found no imaginary mode at its own wavevectors.", "The remaining notes are on the crystal's structure and ground state.", "Calculated moments can open a gap as narrow as this crystal's in one that is really a metal, as r²SCAN's do in TaSe₂, though a real gap may also be wider."]}, "run_times": {"this_property": ["Drawing of randomly displaced supercells: 2 s on 4 vCPUs (AMD EPYC).", "r²SCAN single point, 122 runs (spin-polarised): from 22 s (48 atoms, 18 k-points) to 89 s (60 atoms, 18 k-points) on 16 vCPUs (AMD EPYC), summing to 91 min.", "PBEsol+U single point, 13 runs (12 atoms, spin-polarised): from 6 s (24 k-points, light settings) to 23 s (168 k-points) on 4 vCPUs (AMD EPYC), summing to 2.7 min.", "PBEsol+U single point, 2 runs (12 atoms, spin-polarised): 11 s (192 k-points) and 20 s (420 k-points) on 16 vCPUs (AMD EPYC).", "PBEsol+U search for the lowest filling of the orbitals, 2 runs (12 atoms, 12 k-points, spin-polarised, light settings): 4 to 5 s each on 4 vCPUs (AMD EPYC).", "PBEsol+U relaxation (12 atoms, 72 k-points, spin-polarised, 7 steps): 11 s on 16 vCPUs (AMD EPYC).", "PBEsol+U single point with band energies, 3 runs (12 atoms, 420 k-points, spin-polarised): from 17 s (bands at 32 k-points) to 29 s (bands at 297 k-points) on 16 vCPUs (AMD EPYC), summing to 63 s.", "phono3py and FourPhonon, phonon Boltzmann transport with three-phonon scattering and randomly sampled four-phonon processes, after a fit of force constants to given forces (6 atoms, 1,989 three-phonon q-points): 7.8 min on 16 vCPUs (AMD EPYC).", "Together these used 27 vCPU-hours."]}}